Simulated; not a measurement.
{"formula": "AgAu4Sn", "space_group": "C2/m", "property": "plasma frequency and Fermi velocity", "method": {"name": "r²SCAN", "program": "The DFT code and BoltzTraP2 26.3.1", "known_error": "In our tests on 28 metals, its plasma frequencies missed the measured ones by 13% in the median and were mostly too high, most of all in the magnets Fe and FeSn, at 1.7 and 2.6 times the measured."}, "notes": ["BoltzTraP2 interpolated the bands from 1411 irreducible k-points. The sums over the Fermi surface are at 300 K, without spin–orbit coupling. The plasma frequency is Drude's, unscreened. All electrons are taken to have one mean free path λ, which isn't calculated. Correlations that make electrons heavier are left out."], "structure": {"cell": {"a": 9.446, "b": 4.046, "c": 6.123, "beta": 108.97}, "sites": [["Ag", "2a", 0, 0, 0], ["Au", "4i", 0.3353, 0, 0.1601], ["Au", "4i", 0.332, 0, 0.6753], ["Sn", "2c", 0, 0, 0.5]], "relaxed_in": "r²SCAN", "starting_structure": "a calculated one from the Alexandria database"}, "values": {"plasma_frequency_eV": 7.1, "rms_fermi_velocity_1e5_m_per_s": 10.8, "resistivity_times_mean_free_path_1e-16_ohm_m2": 11.0, "lowest_plasma_frequency_eV": 6.7, "highest_plasma_frequency_eV": 7.34, "resistivity_times_mean_free_path_along_best_axis_1e-16_ohm_m2": 10.4, "resistivity_times_mean_free_path_along_worst_axis_1e-16_ohm_m2": 11.9}, "ground_state": {"method": "r²SCAN", "program": "dft", "energy_above_hull_meV_per_atom": 61, "magnetic_order": "none"}, "notes_on_the_results": {"notes": ["The plasma frequency is 7.34 eV at 18° from the normal to the ab plane, 7.23 along b and 6.70 at 18° from a, with a root mean square of 7.10. On their own k-mesh, these sums have 0.31 states per eV and atom at the Fermi level.", "The resistivity times λ is 10.4 × 10⁻¹⁶ Ω m² at 21° from the normal to the ab plane, 10.6 along b and 11.9 at 6° from [10−1], with a harmonic mean of 11.0.", "The remaining notes are on the crystal's structure and ground state.", "Another structure of this formula, one from Alexandria in space group C2/m too but with its atoms arranged differently, lies 7 meV per atom below the crystal."]}, "run_times": {"this_property": ["r²SCAN single point with band energies, 6 runs (6 atoms, 450 k-points): from 12 s (bands at 218 k-points) to 18 s (bands at 705 k-points) on 16 vCPUs (Intel Xeon), summing to 89 s.", "BoltzTraP2, band interpolation and Boltzmann transport, 3 runs (6 atoms, 4 bands): from 8 s (218 irreducible k-points) to 13 s (1,411 irreducible k-points) on 4 vCPUs (AMD EPYC), summing to 29 s.", "Together these used 26 vCPU-minutes."]}}